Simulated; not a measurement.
{"formula": "GaAl7N8", "space_group": "Cm", "property": "a dopant's or impurity's charge states, levels and formation energy", "of": {"defect": "Si on Al's site", "site": ["Al", "4b", 0.2511, 0.2502, 0.5008]}, "series": ["Guests on Al's site in GaAl7N8 (Cm)", "Si on Al's site in different crystals"], "results": {"r²SCAN": {"method": {"name": "r²SCAN supercell at one k-point, searched from several starting structures in PBEsol, corrected for its size, and set against HSE06's band edges, with the energies of the states that are stable or nearly so from a larger supercell of 128 atoms", "program": "VASP 6.6.1 for the supercells and the alignment of the band edges, and our DFT code for the host's permittivities, gap in HSE06 and competing phases, with our own scripts for the search, the relaxations and the size correction", "known_error": "As it's run here, 16 levels of single donors were 0.12 eV from measured ones on average, or 39% of their mean depth. It gave no value for 4 more, which may be the harder ones. The tests of the method as it's run here weren't blind: the calculation, and our rules for which values count, were refined after results on those cases had been seen, though nothing was fitted to them. With earlier builds and no larger supercell, a blind test missed our pass mark on 20 donors, whose depths were 0.15 eV from measured ones on average (75% of the mean depth). Formation energies were checked only for 8 interstitial 3d metals in Si, and were 0.43 eV (16%) from measured ones on average, and mostly too low.", "formation_energies": "They are VASP's, all lowered by 0.04 eV, which is our DFT code's difference from it on single points at a charge of +1, each with its own elements. That is because VASP's PAW files here are lighter."}, "values": {"host_band_gap_in_HSE06_eV": 5.23, "stable_charges": [1, 0], "further_charges_may_be_stable": true, "transition_levels": [{"charges": "+1/0", "above_valence_band_eV": null, "below_conduction_band_eV": null}], "formation_energy_with_fermi_level_at_valence_band_top_eV": {"+1": -2.74, "0": null, "-1": 8.18}, "formation_energy_with_fermi_level_in_mid_gap_eV": -0.13, "growth_for_these_energies": {"favours_the_defect": "most", "chemical_potentials_from_elements_at_0_K_eV": {"Si": -1.24, "Al": -1.96}, "in_equilibrium_with": ["elemental Ga", "solid GaN from the Materials Project", "solid Si₃N₄ from the Materials Project", "solid AlN from the Materials Project"]}, "unpaired_electrons": {"+1": 0, "0": 1}}, "bader_charges": {"method": "Bader's partition of r²SCAN's density in our DFT code, on VASP's structures and spins, in units of e. They are usually much smaller than formal charges.", "by_the_cell's_charge": {"+1": {"guest": 3.15, "atom_that_it_replaces": 2.5, "nearest_neighbours": [{"element": "N", "count": 4, "mean_charge": -2.38, "in_the_perfect_crystal": -2.39}]}}}, "second_code": {"method": "Our DFT code repeated the stable states in r²SCAN as single points on VASP's structures and spins, with its own PAW files and its own energies of the elements. It then searched each for a lower electronic state, with the spin free and the atoms held. The structures, the band edges, any change in a larger supercell and any hydrogen-like estimate are taken from the first calculation, so those aren't checked. For a localised carrier only the closed shell at its structure was repeated, since its energy is taken from that.", "formation_energy_from_the_elements_in_mid_gap": {"VASP_eV": 0.62, "dft_eV": 0.58, "difference_as_percent": -6.6}, "search_by_charge": {"+1": "It found no state more than 0.05 eV lower."}}}, "HSE06": {"method": {"name": "HSE06 supercell at one k-point, with the atoms relaxed from where r²SCAN left them after a search in PBEsol, and corrected for its size, with r²SCAN's changes of energy in a larger supercell of 128 atoms", "program": "Our DFT code, after the semilocal runs in VASP 6.6.1, with our own scripts for the search, the relaxations and the size correction", "known_error": "As it's run here, 19 levels of single donors were 0.10 eV from measured ones on average, or 32% of their mean depth. It gave no value for 1 more, which may be the harder ones. The tests of the method as it's run here weren't blind: the calculation, and our rules for which values count, were refined after results on those cases had been seen, though nothing was fitted to them. With an earlier build of VASP, no larger supercell and the atoms held, a blind test missed our pass mark on 20 donors, whose depths were 0.13 eV from measured ones on average (59% of the mean depth)."}, "values": {"host_band_gap_eV": 5.23, "stable_charges": [1, 0], "further_charges_may_be_stable": true, "transition_levels": [{"charges": "+1/0", "rests_on": "a hydrogen-like model with r²SCAN's band mass", "above_valence_band_eV": 5.17, "below_conduction_band_eV": 0.06, "kind": "shallow donor"}]}}, "DD-RSH-CAM": {"method": {"name": "DD-RSH-CAM supercell at one k-point, with the atoms relaxed from where r²SCAN left them after a search in PBEsol, and corrected for its size, with r²SCAN's changes of energy in a larger supercell of 128 atoms", "program": "Our DFT code, after the semilocal runs in VASP 6.6.1, with our own scripts for the search, the relaxations and the size correction", "known_error": "As it's run here, 20 levels of single donors were 0.15 eV from measured ones on average, or 50% of their mean depth, and mostly too deep. The tests of the method as it's run here weren't blind: the calculation, and our rules for which values count, were refined after results on those cases had been seen, though nothing was fitted to them. With an earlier build of VASP, no larger supercell and the atoms held, a blind test missed our pass mark on 17 donors, whose depths were 0.19 eV from measured ones on average (79% of the mean depth)."}, "values": {"host_band_gap_eV": 5.99, "stable_charges": [1, 0], "further_charges_may_be_stable": true, "transition_levels": [{"charges": "+1/0", "rests_on": "a hydrogen-like model with r²SCAN's band mass", "above_valence_band_eV": 5.93, "below_conduction_band_eV": 0.06, "kind": "shallow donor"}]}}}, "agreement": "The functionals r²SCAN, HSE06 and DD-RSH-CAM agree that this defect can turn positive (a donor level), and that it is stable at a charge of +1 and 0. A level counts here however deep it is, and needn't dope the crystal. Further charges may be stable in each. The one level that can be compared is (+1/0): HSE06 and DD-RSH-CAM make it shallow by the same hydrogen-like model, and differ by under 1% of the gap. Levels that aren't settled in r²SCAN are left out of this comparison, and may differ more. These results aren't independent: the hybrids start from r²SCAN's structures and spins, or from each other's, and try no other charge, and r²SCAN takes HSE06's band edges.", "formation_energy_from_the_elements_in_mid_gap": {"about": "The guest comes from its element at 0 K, and any atom that it replaces returns to its own, so no compound limits their chemical potentials. The Fermi level is in the middle of HSE06's gap, and each method has its own lowest charge there. The elements have r²SCAN's structures and magnetic orders in each method, but for weak moments and moves worth under 0.05 eV, and any change that r²SCAN found in a larger supercell is added in each. Unless it's noted otherwise, the r²SCAN and rev-vdW-DF2 values are VASP's, shifted by our DFT code's difference from it on single points in r²SCAN. The HSE06 value comes from the same code and supercells as its levels, with no dispersion forces. The rev-vdW-DF2 value comes from single points in VASP on r²SCAN's structures and spins, at each charge within 0.5 eV of the lowest in r²SCAN. HSE06's and rev-vdW-DF2's formation energies haven't been checked against measurements.", "r²SCAN": {"program": "VASP, shifted towards our DFT code", "charge": 1, "energy_eV": 0.58}, "HSE06": {"program": "our DFT code", "charge": 1, "energy_eV": 0.55, "by_charge_with_fermi_level_at_valence_band_top_eV": {"+1": -2.07}}, "rev-vdW-DF2": {"program": "VASP, shifted towards our DFT code", "charge": 1, "energy_eV": 0.56}, "agreement": {"on_the_sign": "they agree", "spread_eV": 0.03, "spread_as_percent_of_the_mean_size": 5}}, "explaining_quantities": {"about": "These are for the first supercell, and the charges that came out stable, except those whose energy is only an estimate. Each functional relaxes from the last one's structure, and stops once it's predicted to gain under 8 meV more (16 in r²SCAN, after its first step), so distances may be a few hundredths of an Å off its own minimum, or still the last one's. One k-point can split bonds that should be equal, by as much as 6% for a soft centre in a narrow gap, and so a splitting of that size doesn't show a real distortion. A guest's move off its site may be false too. Orbitals are Kohn–Sham ones at the supercell's one k-point, which misses the band edges, and count from that functional's own valence-band top with no correction for the cell's charge, so they aren't transition levels. The nearest atoms needn't all be bonded.", "host_band_edges_on_r²SCAN's_structure_with_the_mean_potentials_aligned": {"r²SCAN": {"valence_band_top_eV": 0.0, "conduction_band_bottom_eV": 4.48}, "HSE06": {"valence_band_top_eV": -0.63, "conduction_band_bottom_eV": 4.59}}, "host_static_permittivity_in_r²SCAN_principal_values": [8.0, 8.0, 9.3], "r²SCAN": {"moments_and_shares": "within VASP's atomic spheres", "nearest_atoms_of_the_replaced_atom_Å": {"N": [1.88, 1.88, 1.89, 1.9]}, "by_charge": {"+1": {"no_atom_moved_in_this_functional": true, "nearest_atoms_Å": {"N": [1.77, 1.77, 1.78, 1.78]}, "guest_off_its_site_Å": 0.01, "largest_move_of_a_host_atom_Å": 0.12, "the_cell's_moment_μB": 0, "highest_filled_orbital": {"eV": -0.2, "percent_on_the_guest": 0}, "lowest_empty_orbital": {"eV": 5.27, "percent_on_the_guest": 1}}, "0": {"is_settled": false, "nearest_atoms_Å": {"N": [1.72, 1.77, 1.78, 1.8]}, "guest_off_its_site_Å": 0.05, "largest_move_of_a_host_atom_Å": 0.26, "percent_of_the_trapped_carrier_on_the_guest": 2}}}, "HSE06": {"moments_and_shares": "Hirshfeld's and Voronoi's, in our DFT code", "nearest_atoms_of_the_replaced_atom_Å": {"N": [1.88, 1.88, 1.89, 1.9]}, "by_charge": {"+1": {"no_atom_moved_in_this_functional": true, "nearest_atoms_Å": {"N": [1.77, 1.77, 1.78, 1.79]}, "guest_off_its_site_Å": 0.01, "largest_move_of_a_host_atom_Å": 0.12, "the_cell's_moment_μB": 0, "highest_filled_orbital": {"eV": -0.21, "percent_on_the_guest": 0}, "lowest_empty_orbital": {"eV": 6.06, "percent_on_the_guest": 2}}}}, "DD-RSH-CAM": {"moments_and_shares": "Hirshfeld's and Voronoi's, in our DFT code", "nearest_atoms_of_the_replaced_atom_Å": {"N": [1.88, 1.88, 1.89, 1.9]}, "by_charge": {"+1": {"nearest_atoms_Å": {"N": [1.77, 1.77, 1.78, 1.78]}, "guest_off_its_site_Å": 0.01, "largest_move_of_a_host_atom_Å": 0.12, "the_cell's_moment_μB": 0, "highest_filled_orbital": {"eV": -0.22, "percent_on_the_guest": 0}, "lowest_empty_orbital": {"eV": 6.91, "percent_on_the_guest": 2}}}}}, "structure": {"host": {"relaxed_in": "r²SCAN", "relaxed_by": "our DFT code", "cell": {"a": 10.019, "b": 6.231, "c": 7.364, "beta": 132.87}, "sites": [["Ga", "2a", 0, 0, 0], ["Al", "2a", 0.0854, 0, 0.6667], ["Al", "2a", 0.5012, 0, 0.0005], ["Al", "2a", 0.5827, 0, 0.666], ["Al", "4b", 0.2511, 0.2502, 0.5008], ["Al", "4b", 0.3348, 0.2494, 0.1681], ["N", "2a", 0.3109, 0, 0.0007], ["N", "2a", 0.3929, 0, 0.6667], ["N", "2a", 0.8052, 0, 1], ["N", "2a", 0.8928, 0, 0.6602], ["N", "4b", 0.0613, 0.2506, 0.5008], ["N", "4b", 0.1471, 0.2548, 0.1709]], "starting_structure": "an ordered model of a disordered alloy, made by putting other elements into a structure from the Materials Project or the Crystallography Open Database and relaxing it with the learned potential PET-OMat"}, "defect_in_r²SCAN": {"supercell_vectors_Å": [[-5.009, -6.231, -5.396], [5.009, -6.231, 5.396], [-5.01, -6.231, 5.398]], "the_16_nearest_atoms_from_the_guest_by_charge_Å": {"+1": [["N", 0.59, 0.03, -1.67], ["N", 0.59, 1.46, 0.81], ["N", 0.57, -1.46, 0.84], ["N", -1.78, 0.0, 0.01], ["Al", -2.47, -1.57, 0.9], ["Al", -2.49, 0.0, -1.81], ["Al", 2.52, -1.55, 0.88], ["Al", -2.5, 1.57, 0.9], ["Al", 2.52, -0.01, -1.78], ["Al", 2.54, 1.54, 0.89], ["Al", 0.0, 1.57, -2.69], ["Ga", -0.01, 1.54, 2.71], ["Al", 0.0, 3.11, -0.01], ["Al", 0.0, -1.54, 2.71], ["Ga", -0.01, -1.57, -2.69], ["Al", 0.0, -3.12, -0.01]], "0, not settled": [["N", 0.67, 1.41, 0.72], ["N", 0.56, 0.03, -1.68], ["N", 0.55, -1.45, 0.87], ["N", -1.8, 0.03, 0.04], ["Al", 2.51, 0.02, -1.75], ["Al", 2.5, -1.51, 0.92], ["Al", -0.02, 1.61, -2.63], ["Al", -2.49, -1.54, 0.95], ["Al", -2.52, 0.03, -1.78], ["Al", -0.01, -3.09, 0.03], ["Ga", -0.02, -1.54, -2.69], ["Al", -0.02, -1.46, 2.74], ["Al", 2.55, 1.56, 0.91], ["Al", -0.03, 3.12, 0.15], ["N", 3.14, 0.01, 0.03], ["Al", -2.52, 1.61, 0.94]]}}}, "notes": {"on all the methods": ["Charges from +1 to −1 were calculated, in a supercell of 64 atoms whose images lie 9.6 Å apart. There, at one mean-value k-point, away from Γ, VASP relaxed 50 defect structures with PBEsol, and then, with r²SCAN, the best at each charge that the defect held. A relaxation stops, often at its first step in the second functional, once it is predicted to gain under 4 meV more in the first or 8 meV in the second (16 after its first step), and that gain is counted. One that runs out of steps may have up to 50 meV left. The size correction (after Kumagai and Oba) uses a static permittivity of 8.0 to 9.3 by axis. Of the structures in PBEsol, 4 began from random distortions on the reported site, at a charge of +1. Where PBEsol left other forms near the best there, the lowest few were relaxed in r²SCAN too. Last, two in PBEsol began from the best structure of a nearby charge. That stage found no clearly lower state that is counted. Each of three sites of Al had its own search through the charges. The numbers here are for the site Al4, on which the defect costs least in r²SCAN, to within 0.05 eV, at a charge of 0. Of the five sites that Al has, only three were calculated.", "The levels on the other sites are only for information, and are from r²SCAN's energies in the first supercell, counted from HSE06's valence-band top. On Al5 it costs 0.04 eV more in mid-gap, and has (+1/0) at 5.17 eV. On Al3 it costs 0.08 eV more in mid-gap, and has (+1/0) shallow, about 0.059 eV from the conduction-band bottom by a hydrogen-like model.", "Only the nearest neighbours are listed, so longer bonds may be left out.", "An element's sites are numbered in the order in which the structure lists them.", "Every value leaves out spin–orbit coupling, which in r²SCAN hardly changes the host's gap.", "The host was relaxed with its symmetry kept. On a coarser k-mesh that both codes took, VASP's gap with the supercell's PAW files differs from our DFT code's in HSE06 by −0.008 eV (−0.2%), and in DD-RSH-CAM by −0.045 eV (−0.7%). The conduction-band bottom is set by our DFT code's gap, so depths below it from VASP's cells would change by as much against VASP's own.", "DD-RSH-CAM's share of exact exchange comes from the electronic permittivity in r²SCAN, and wasn't made self-consistent. Fitted to the screening in the random-phase approximation on r²SCAN's bands, its inverse range is 1.44 Å⁻¹.", "The search can still miss a lower structure. In 91 settled defects of a random sample, twelve further random starting structures at each charge that they held lowered the least energy at some Fermi level by over 0.1 eV in 11, in r²SCAN's first supercell. The median of those falls was 0.4 eV (17% of the gap), and the largest 1.9 eV. Counting unstable charges too, 27 of 424 states fell by over 0.1 eV. This record's values include no such further random structures.", "To scale any error here, 0.1 eV is 1.9% of this crystal's gap in HSE06. The tests and other runs of ours that the methods' notes cite mostly used earlier builds of the programs."], "on r²SCAN": ["Aligned by the mean electrostatic potential, HSE06's valence-band top lies 0.63 eV below r²SCAN's, and its conduction-band bottom 0.11 eV above r²SCAN's, whose gap is 4.48 eV with the supercell's settings. Unless it is said below, a deep level stays put while those edges move, so its depth changes by that edge's shift.", "With r²SCAN, VASP also relaxed the states that are stable or nearly so in a larger supercell, of 128 atoms whose images lie 11.8 Å apart, and corrected them likewise. That changed their energies by +0.01 eV at +1 and +0.01 eV at 0 with the electron trapped. The results include those changes, while the structures are the first cell's. Any other charge takes the change of the nearest one that was repeated without a trapped carrier. Counting from the valence-band top, the first cell alone gave (+1/0) at 5.13 eV. Not all of that is settled.", "It isn't known whether the defect can turn negative.", "At a charge of +1, it has 4 N at 1.78 Å, where Al had 4 N at 1.89 Å. At a charge of 0 the defect has the localised electron. 30% of its orbital is on one Ga, with 45% in all on four N nearby. The Ga's 4 bonds to N, of 1.93 to 1.99 Å, lengthen by between 0.05 and 0.12 Å. The Ga moves 0.22 Å relative to those neighbours.", "These energies put the crystal 2 meV per atom above its competing phases of other formulas, which is within the functional's error, so it is taken as level with them, which narrows the chemical potentials' range or fixes them.", "These further numbers aren't settled. The distortion that traps the electron costs 1.51 eV, so that its light would peak at 3.62 eV.", "At a charge of 0 the electron is loosely trapped. In our tests such ones came out up to 1.1 eV deeper than in HSE06, so that charge's energy and levels aren't settled.", "These numbers aren't settled, and are only for information. With the Fermi level at the valence-band top, the formation energy came out at 2.39 eV at a charge of 0. A localised carrier's energy is from an orbital of the distorted cell without it, and moves with its band edge from r²SCAN to HSE06. Counted from the valence-band top, the runs put the level (+1/0) at 5.13 eV.", "N₂ is taken as no richer than at 1000 K and 1 bar, and all else is at 0 K. With the Fermi level less than 2.74 eV above the valence-band top its energy is below zero, so it would form until it had pushed the Fermi level back.", "HSE06 often makes so wide a gap too narrow, by a few tenths of an eV or, in the widest, by over 2 eV, so levels may lie further from one edge or both than is given, and one just inside the true gap may be missed. The edges' error also passes into the formation energies of charged states, and of those with a shallow or localised carrier.", "The chemical potentials rest on energies at 0 K in r²SCAN, by our DFT code, of the elements, the host and any competing phases, each relaxed within its symmetry and searched for lower magnetic states in small cells. Those phases were picked from lists of known and predicted crystals by earlier calculations and learned potentials' estimates, so one may have been missed. Unmeasured cells that seem to be only the host with a little of the guest weren't counted."], "on HSE06": ["Our DFT code then relaxed the perfect cell and three of the defect's structures in HSE06, on the same lattice. The perfect cell's atoms moved by up to 0.01 Å, which gained 0.01 eV, and the defect's structures were given the same moves beforehand. The valence-band top and the gap of 5.23 eV are HSE06's by our DFT code for the crystal's own cell, whose atoms were relaxed likewise, but on a k-mesh and with its symmetry kept. That hardly changed the gap.", "At each structure's end our DFT code searched for a lower electronic state, with the net spin free. The atoms were held in that search, so it can miss a state that is lower only once they have moved. For the states that count it found none more than 0.03 eV lower.", "With r²SCAN, VASP also relaxed the states that are stable or nearly so in a larger supercell, of 128 atoms whose images lie 11.8 Å apart, and corrected them likewise. That changed their energies by +0.01 eV at +1 and +0.01 eV at 0. HSE06 wasn't run in that cell, and its energies at those charges are given the same changes. Any other charge takes the change of the nearest one that was repeated without a trapped carrier. Where its own electron is spread and not trapped, that state takes the change of the one without it.", "As the Fermi level rises through the gap, the defect's charge goes from +1 to 0. (+1/0) is shallow: no deeper state of its electron was found, and a hydrogen-like model with a calculated band mass of 0.3 free-electron masses binds it by roughly 0.059 eV. No negative state was found to be stable in the gap (but no starting structure put a second electron into the first one's distortion).", "Counting from the valence-band top, the study from r²SCAN's energies, in the same gap, has (+1/0) at 5.13 eV. That study's energy at a charge of 0 isn't plain r²SCAN's, whose self-interaction tends to spread a carrier. The trapped electron's energy is taken from its orbital, as calculated in the same structure without that carrier. Not all of that study's levels are settled.", "At a charge of +1, it has 4 N at 1.78 Å, where Al had 4 N at 1.89 Å.", "The defect's own relaxation in HSE06 gained 0.00 eV at +1, 0.02 eV at 0 and 0.01 eV at −1.", "A shallow level's depth isn't the hybrid's own, since the model takes the mass and permittivity that the study in r²SCAN used. HSE06 often makes so wide a gap too narrow, by a few tenths of an eV or, in the widest, by over 2 eV, so levels may lie further from one edge or both than is given, and one just inside the true gap may be missed."], "on DD-RSH-CAM": ["Our DFT code then relaxed the perfect cell and three of the defect's structures in DD-RSH-CAM, on the same lattice. The perfect cell's atoms moved by up to 0.01 Å, which gained 0.00 eV, and the defect's structures were given the same moves beforehand. The valence-band top and the gap of 5.99 eV are DD-RSH-CAM's by our DFT code for the crystal's own cell, whose atoms were relaxed likewise, but on a k-mesh and with its symmetry kept. That hardly changed the gap. DD-RSH-CAM's share of exact exchange falls from 100% at short range to 23% at long range, which is the inverse of the crystal's electronic permittivity, and is half way between at 0.3 Å.", "At each structure's end our DFT code searched for a lower electronic state, with the net spin free. The atoms were held in that search, so it can miss a state that is lower only once they have moved. For the states that count it found none more than 0.03 eV lower.", "With r²SCAN, VASP also relaxed the states that are stable or nearly so in a larger supercell, of 128 atoms whose images lie 11.8 Å apart, and corrected them likewise. That changed their energies by +0.01 eV at +1 and +0.01 eV at 0. DD-RSH-CAM wasn't run in that cell, and its energies at those charges are given the same changes. Any other charge takes the change of the nearest one that was repeated without a trapped carrier. Where its own electron is spread and not trapped, that state takes the change of the one without it.", "As the Fermi level rises through the gap, the defect's charge goes from +1 to 0. (+1/0) is shallow: no deeper state of its electron was found, and a hydrogen-like model with a calculated band mass of 0.3 free-electron masses binds it by roughly 0.059 eV. No negative state was found to be stable in the gap (but no starting structure put a second electron into the first one's distortion).", "Counting from the valence-band top, the study from r²SCAN's energies, in HSE06's gap of 5.2 eV, has (+1/0) at 5.13 eV. That puts (+1/0) 0.10 eV below HSE06's conduction-band bottom. That study's energy at a charge of 0 isn't plain r²SCAN's, whose self-interaction tends to spread a carrier. The trapped electron's energy is taken from its orbital, as calculated in the same structure without that carrier. Not all of that study's levels are settled.", "At a charge of +1, it has 4 N at 1.77 Å, where Al had 4 N at 1.89 Å.", "The defect's own relaxation in DD-RSH-CAM gained 0.00 eV at +1, 0.04 eV at 0 and 0.03 eV at −1.", "A shallow level's depth isn't the hybrid's own, since the model takes the mass and permittivity that the study in r²SCAN used."]}, "run_times": ["HSE06 single point, with a search for lower states, in our DFT code (64 atoms): 99 s on 8 vCPUs (AMD EPYC).", "HSE06 relaxation, with a search for lower states, in our DFT code, 4 runs (64 atoms): 53 to 324 s each on 8 vCPUs (AMD EPYC, Intel Xeon).", "HSE06 band edges of the host in our DFT code (16 atoms): 16 s on 16 vCPUs (AMD EPYC).", "HSE06 relaxation of the host's own cell in our DFT code (16 atoms): 155 s on 8 vCPUs (Intel Xeon).", "HSE06 band edges of the host in our DFT code (16 atoms): 84 s on 8 vCPUs (Intel Xeon).", "DD-RSH-CAM single point, with a search for lower states, in our DFT code (64 atoms): 124 s on 8 vCPUs (AMD EPYC).", "DD-RSH-CAM relaxation, with a search for lower states, in our DFT code, 4 runs (64 atoms): 70 to 486 s each on 8 vCPUs (AMD EPYC).", "DD-RSH-CAM band edges of the host in our DFT code (16 atoms): 28 s on 16 vCPUs (AMD EPYC).", "DD-RSH-CAM relaxation of the host's own cell in our DFT code (16 atoms): 94 s on 8 vCPUs (AMD EPYC).", "DD-RSH-CAM band edges of the host in our DFT code (16 atoms): 79 s on 8 vCPUs (AMD EPYC).", "HSE06 single point of a reference in our DFT code, 2 runs (1 to 2 atoms): 12 to 13 s each on 8 vCPUs (AMD EPYC).", "r²SCAN single point, with a search for lower states, in our DFT code, 3 runs (64 atoms): 20 to 41 s each on 8 vCPUs (AMD EPYC, Intel Xeon).", "r²SCAN single point of a reference in our DFT code, 2 runs (1 to 2 atoms): 3 s each on 8 vCPUs (AMD EPYC)."]}